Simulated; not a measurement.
{"material": "amorphous Ge₄₂As₇Te₂₉Se₂₂", "nominal_atomic_percent": {"As": 7.0, "Ge": 42.0, "Se": 22.0, "Te": 29.0}, "how_its_cells_were_made": "A learned potential (a NEP) cooled 6 melts of about 100 atoms (starting temperature 1200 K) at 0.7 K/ps, under 0.3 GPa, and another, PET-MAD, annealed them. VASP, in r²SCAN+rVV10 without spin, then relaxed each glass's atoms and volume at 0 K. The melts were cooled under a load, which was chosen to bring six trial glasses near their measured densities. So fast a quench leaves more disorder than a real glass has, and the composition may really crystallise or unmix.", "cell": "Number 6 of 6. One cell's values scatter about the glass's.", "atoms_in_the_cell": {"As": 8, "Ge": 42, "Se": 22, "Te": 29}, "structure": {"method": "A learned potential's quench, last relaxed in r²SCAN+rVV10 by our DFT code.", "cubic_cell_side_angstrom": 14.334, "positions_angstrom": {"As": [[7.28, 3.56, 2.29], [0.34, 12.97, 5.04], [3.02, 7.41, 13.55], [4.75, 13.1, 13.04], [9.37, 0.87, 0.42], [0.41, 13.93, 0.54], [8.3, 4.6, 0.3], [1.7, 13.05, 8.94]], "Ge": [[7.01, 0.03, 7.22], [0.92, 8.46, 12.48], [5.97, 5.54, 0.05], [12.19, 3.67, 8.85], [7.25, 11.02, 11.79], [0.58, 7.35, 4.96], [8.84, 8.86, 3.75], [0.39, 1.01, 5.91], [8.03, 0.16, 10.59], [11.11, 6.18, 6.03], [10.49, 11.19, 9.97], [4.05, 14.1, 0.92], [9.22, 2.79, 8.61], [4.28, 6.24, 4.1], [11.58, 14.27, 13.86], [6.33, 10.86, 8.2], [12.12, 11.49, 13.83], [7.21, 13.35, 3.02], [9.84, 11.12, 0.7], [1.41, 1.01, 8.15], [2.02, 6.67, 1.37], [11.65, 8.84, 2.97], [8.24, 2.55, 13.32], [3.51, 10.99, 12.77], [3.98, 6.73, 10.84], [3.03, 1.76, 14.22], [14.13, 1.09, 11.54], [4.68, 3.54, 13.44], [12.73, 7.52, 9.32], [9.92, 5.56, 11.53], [13.42, 7.75, 14.1], [7.14, 5.15, 6.04], [12.28, 9.89, 5.28], [10.08, 8.08, 12.44], [3.11, 3.48, 6.02], [1.87, 10.09, 9.36], [6.18, 11.83, 4.76], [13.69, 12.07, 9.23], [9.18, 1.99, 2.62], [7.1, 5.38, 9.59], [2.23, 12.27, 6.64], [10.99, 3.67, 5.18]], "Se": [[14.12, 8.96, 6.54], [0.92, 7.74, 10.13], [9.11, 0.05, 4.01], [9.4, 5.87, 9.1], [9.8, 11.11, 3.1], [9.3, 12.58, 11.73], [5.19, 3.89, 4.86], [6.15, 1.74, 12.63], [11.72, 9.86, 11.83], [0.84, 1.99, 0.85], [12.55, 13.98, 10.37], [13.09, 5.66, 7.56], [14.29, 5.75, 0.7], [11.16, 7.17, 0.14], [3.15, 4.87, 2.36], [7.88, 12.12, 6.44], [5.64, 0.74, 2.44], [11.24, 3.09, 2.82], [6.83, 3.05, 9.33], [1.62, 2.43, 4.44], [1.09, 10.87, 12.5], [9.27, 0.21, 8.44]], "Te": [[10.15, 2.46, 11.48], [5.8, 13.25, 9.49], [0.37, 2.97, 9.6], [4.28, 13.54, 5.5], [5.25, 6.63, 8.3], [2.08, 8.6, 3.21], [6.49, 6.55, 11.92], [8.27, 9.52, 9.76], [8.54, 2.83, 5.97], [12.27, 1.73, 6.62], [9.94, 9.13, 6.29], [12.56, 13.78, 2.02], [12.8, 6.34, 3.84], [4.16, 9.43, 0.4], [8.21, 9.33, 13.95], [12.58, 5.62, 11.27], [3.12, 4.21, 11.51], [6.13, 9.35, 4.19], [4.3, 9.89, 10.54], [3.21, 9.85, 6.94], [12.42, 2.53, 13.31], [12.54, 12.34, 6.44], [8.05, 5.75, 3.52], [7.91, 13.04, 0.44], [2.16, 12.83, 2.18], [2.61, 0.13, 12.14], [13.58, 9.92, 1.33], [3.8, 2.0, 8.01], [2.44, 6.08, 6.38]]}}, "density": {"method": "The volume that VASP's r²SCAN+rVV10 gave after the learned potential's quench.", "known_error": "It was about 4% under the measured density in 32 chalcogenide glasses and films.", "g_per_cm3": 5.12}, "thermal_conductivity": {"method": "Calculated by the harmonic theory of Allen and Feldman, in r²SCAN+rVV10 without spin, by our plane-wave PAW DFT code. That relaxed the cell's atoms again at its volume, to 0.003 eV/Å, and found its force constants by perturbation theory, at 300 eV and Γ. They were interpolated to 4×4×4 wavevectors, with the long-ranged forces of the Born charges. A mode's diffusivity sums its couplings to the others by the heat flux, and we gave that sum's delta function a Gaussian's standard deviation of 0.36 meV, which is four spacings of the lower half of the modes. The modes have Bose–Einstein statistics, and the structure is frozen at every temperature. Anharmonicity, the long free paths of sound waves, any electrons' heat and a film's interfaces are left out.", "known_error": "It usually reads low, and it failed its check on changes. For about 35 chalcogenide glasses and films at room temperature, it gave a median of about 0.75 of the measured value, and 0.6 to 1.15 for eight in ten. Most bulk selenides read about 0.7, as did Ge₂Sb₂Te₅, the best-measured film, while one laboratory's films and two Te-rich glasses mostly read high. It followed the changes among bulk Ge–Ga–Se glasses, but among like tellurides it did worse than assuming none. Other temperatures are unchecked, and many such glasses soften or crystallise below 600 K.", "at_300_k_w_per_m_k": 0.16, "along_x_y_and_z_at_300_k_w_per_m_k": [0.161, 0.156, 0.162], "by_temperature_w_per_m_k": {"100 K": 0.147, "150 K": 0.154, "200 K": 0.157, "250 K": 0.159, "300 K": 0.16, "400 K": 0.161, "500 K": 0.161, "600 K": 0.161}}, "dielectric_response": {"method": "Perturbation theory in r²SCAN+rVV10 by our DFT code, on one shifted k-point, with the ions' part from the harmonic modes at Γ. One soft mode can dominate that part in a cell.", "known_error": "These weren't checked against measurements, and defect levels in a quenched cell's gap can inflate them. In 99 chalcogenide cells the electronic constant was a median 6% above that of a method in VASP, and the static one 9%. In this cell, the program warned that the k-points may be too few for this response.", "electronic_dielectric_constant": 15.1, "static_dielectric_constant": 25.6, "mean_born_charges_e": {"As": -0.04, "Ge": 2.14, "Se": -2.05, "Te": -1.53}}, "run_times": ["r²SCAN+rVV10 relaxation, perturbation theory with a field and Allen–Feldman sums in our DFT code (101 atoms): 1,170 s on 16 vCPUs (AMD EPYC)."]}